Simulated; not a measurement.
{"formula": "LiTlCoF6", "space_group": "P4_2nm", "property": "magnetic ground state among collinear orders", "method": {"name": "r²SCAN+U (U = 2.3 eV on Co)", "program": "dft", "known_error": "On oxides and halides with a U in our tests, it told rightly whether a magnet has a net moment or is an antiferromagnet in 158 of 184, missed measured ordered moments by 0.3 μB on average, and gave an order to 10 of 11 that really have none. Its competing phases and elements may have used any of our builds. Put on one zero, their energies agreed within 0.13 meV per atom in nine of ten, but about one magnetic run in fifty ended in another state."}, "notes": ["The moments are spins alone, and a site's is that within a sphere whose radius is about 0.4 of its atom's shortest bond.", "The values with spin–orbit coupling rest on a further run, with no atom moved and the spins started along c. All the others leave it out.", "In our tests on five chlorides and bromides, the gap in r²SCAN with a U was up to 1.5 eV too narrow. We have tested no fluoride, whose gap may be several eV too narrow."], "caution": "Some of these results are doubtful; see the notes after them.", "structure": {"cell": {"a": 4.819, "c": 9.719}, "sites": [["Li", "2a", 0, 0, 0], ["Tl", "2a", 0, 0, 0.3342], ["Co", "2a", 0, 0, 0.6676], ["F", "4c", 0.1829, 0.1829, 0.8346], ["F", "4c", 0.1993, 0.1993, 0.5098], ["F", "4c", 0.203, 0.203, 0.1609]], "relaxed_in": "r²SCAN+U (U = 2.3 eV on Co)", "starting_structure": "a calculated one from the Alexandria database"}, "values": {"magnetic_order": "antiferromagnetic", "kind_of_order_is_decided_in_this_method": false, "net_moment_μB_per_formula_unit": 0.0, "site_moments_μB": {"Co": [2.65, -2.65]}, "with_spin_orbit": {"sizes_of_spin_moments_μB": {"Co": 2.64}}, "without_it_on_the_same_k_points": {"sizes_of_spin_moments_μB": {"Co": 2.65}}, "list_of_orders": [{"order": "the ground state's order (spins opposed in half of the Co–Co pairs at 4.82 Å and half at 5.93 Å)", "energy_meV_per_magnetic_atom": -0.3}, {"order": "spins opposed in all of the Co–Co pairs at 4.82 Å and half at 5.93 Å", "energy_meV_per_magnetic_atom": -0.2}, {"order": "parallel spins", "energy_meV_per_magnetic_atom": 0}, {"order": "spins opposed in none of the Co–Co pairs at 4.82 Å and half at 5.93 Å", "energy_meV_per_magnetic_atom": 0.3}]}, "ground_state": {"method": "r²SCAN+U", "program": "dft", "energy_above_hull_meV_per_atom": 25}, "notes_on_the_results": {"notes": ["By their coarse meshes of k-points, the list's energies can be several meV off.", "The lowest orders that were compared lie within 1 meV per magnetic atom of each other, so in this method the crystal would order only below about 10 K, if at all, unless other pairs of spins couple more strongly.", "The magnetic order is undecided, since the lowest states are too close to rank with confidence. One of them has a net moment of 3.0 μB per formula unit, and the values are for another. Spins are opposed in half of the Co–Co pairs at 4.82 Å and in half at 5.93 Å. The spins form (100) layers 2.4 Å apart, two up and two down.", "This is the lowest state found from eight collinear starts. The list's distances and energies, per Co, are from rougher runs with fewer k-points, on the structure relaxed from parallel spins. With the full k-points, and relaxed only where that promised a gain, this state lies 0.3 meV per Co below parallel spins. Relaxing this order promised next to no gain, so its structure is the one to which the parallel start relaxed. The gap depends on the order: in r²SCAN+U and on the same k-points, another state, with a net moment of 3.0 μB per formula unit, has a gap that is 0.08 eV narrower. The list leaves out further states, from +0.5 up.", "The electrons with a U may settle in several states, and this is the lowest that a search found in this cell."]}}